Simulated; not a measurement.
{"material": "perovskite SrTiO₃ with 4 Na for Sr and 4 Nb for Ti in 8 formula units, with its cations in a quasi-random order, stress-free", "wanted": "its permittivity, soft modes and gap, as a capacitor's dielectric", "series": ["perovskite SrTiO₃ with 4 Na for Sr and 4 M for Ti in 8 formula units, with its cations in a quasi-random order, stress-free: M changes", "perovskite SrTiO₃ with 4 Na for Sr in 8 formula units, made neutral, with its cations in a quasi-random order, stress-free: what makes it neutral changes", "perovskite SrTiO₃ with 4 M for Sr and 4 Nb for Ti in 8 formula units, with its cations in a quasi-random order, stress-free: M changes", "perovskite SrTiO₃ with n times 1 Na for Sr and 1 Nb for Ti, with its cations in a quasi-random order, stress-free: the share changes", "perovskite ATiO₃ with 4 Na for A and 4 Nb for Ti in 8 formula units, with its cations in a quasi-random order, stress-free: A changes"], "method": "Plane-wave PAW DFT in VASP 6.6.1 (a patched build, r10), at 0 K and without spin, in a neutral periodic cell, Sr₄Na₄Ti₄Nb₄O₂₄. It has a cutoff of 600 eV, mostly the GW potentials, a correction for Pulay stress, and 8 k-points, moved a quarter of a step off Γ. Its cations' order is the one in that cell whose pair correlations are nearest to a random alloy's. The learned potential PET-MAD searched for distortions from 34 shaken starts, and PBEsol relaxed its lowest 3 minima and went on from the lowest. As the cell repeats, its added Na and Nb atoms form an endless network of sites under 4 Å apart. Each functional relaxed the atoms and the lattice itself, and went on downhill wherever a vibration at Γ was unstable, alone or with a strain, whose stiffness was taken from the learned potential. So only distortions with this cell's period were tried. Force constants are by central differences: along all 117 directions in PBEsol, and along the soft and polar ones (33 in r²SCAN+rVV10 and 29 in the LDA) in the others, with PBEsol's between the rest. Optical permittivities and Born charges are by perturbation theory, which VASP doesn't have for meta-GGAs. So each permittivity that is labelled r²SCAN+rVV10 has that functional's structure and forces, but PBEsol's optical part and Born charges on that structure. For fields of 1 MV/cm, the atoms are relaxed at fixed strain under the field's forces on their zero-field Born charges, with the symmetry that the field leaves. Gaps are on a finer mesh through Γ. A hybrid's is for the r²SCAN+rVV10 structure, as PBEsol's gap there plus the hybrid's change from it on a coarse mesh. The dielectric-dependent hybrid is PBE0 with its share of exact exchange set to 1 over PBEsol's mean optical permittivity there. In r²SCAN+rVV10 the force on an atom of Na has a numerical ripple as it crosses the real-space grid. That was measured by sliding the whole crystal rigidly, at one k-point, and taken off the force constants, though some of it remains in the structure and in the values in a field. ", "definitions": "Permittivities are relative and at fixed strain, for one domain with classical ions at 0 K, and have no part from moving walls, hopping defects or carriers. a, b and c are the conventional axes of the ideal perovskite structure, as this cell deforms them. Where it shears them, values along a, b and c are along the three perpendicular directions that lie nearest to them. A mean is a third of the trace. A numerical range is for every force constant being 0.1 eV/Å² stiffer or softer, and a permittivity is given as over a value where a direction that carries a dipole is too flat to resolve. The permittivity between two fields is the change in electric displacement over the change in field, each applied to the relaxed cell. An axis's soft mode is the lowest transverse vibration that gives at least a tenth of the ions' permittivity along it, or else the one that gives most. Where several give about a tenth, a slight change in the forces can change which that is. A negative frequency is an imaginary one. A polar distortion is one that allows a polarisation which the ions on their ideal sites wouldn't, and may be only a dopant's off-centring. Shifts are from the nearest ideal sites, less the anions' mean shift. Their polarisation has no part from the electrons, and includes that of the atoms that move around a dopant or vacancy, which isn't ferroelectricity. Space groups hold within 0.012 Å, and coordinations are Hoppe's effective ones. A cell's framework is the bonds of the cations on Ti's sites, up to 1.3 times each one's mean length. The cell counts as its phase while it keeps most of the ideal framework's bonds, gains few others, and keeps roughly its shape, so it may be tilted, distorted, or rebuilt around a dopant.", "known_errors": ["Against measurements, where the first method is judged by marks that were set beforehand. In these checks alone, a cell with any polar distortion counts as having a 1/ε of 0, since none of the measured crystals is ferroelectric.", "1/ε of titanates and KTaO₃ at room temperature, in r²SCAN+rVV10, PBEsol and the LDA: 5 values are off by a mean 46%, 61% and 32%, or with signs −43%, −61% and −12% (mark 20%). That misses. Scored again afterwards, with each polar cell's own permittivity: 5 values are off by a mean 36%, 42% and 32%, or with signs −33%, −41% and −12%.", "1/ε of rutile, titanates and BaZrO₃ under 50 K, in r²SCAN+rVV10, PBEsol and the LDA: 6 values are off by a mean 32%, 49% and 31%, or with signs −27%, −49% and −2.7% (mark 20%). That misses.", "1/ε between undoped oxides or their axes, in r²SCAN+rVV10, PBEsol and the LDA: 20 changes are off by 23%, 24% and 26% of their mean size (mark 50%); the sign is right in 20, 20 and 20 of 20 (mark 80%). That passes. Scored again afterwards, with each polar cell's own permittivity: 20 changes are off by 24%, 26% and 26% of their mean size; the sign is right in 20, 19 and 20 of 20.", "1/ε with doping or alloying, in rutile, perovskites and MgO, where Al in rutile has only a sign, in r²SCAN+rVV10, PBEsol and the LDA: 7 changes are off by 132%, 122% and 136% of their mean size (mark 50%); the sign is right in 8, 5 and 7 of 10 (mark 80%). That misses. Scored again afterwards, with each polar cell's own permittivity: 7 changes are off by 62%, 72% and 63% of their mean size; the sign is right in 8, 6 and 7 of 10.", "Whether a crystal, alloy or strained film is ferroelectric when cold, in r²SCAN+rVV10, PBEsol and the LDA: it's right in 17, 15 and 17 of 19 (mark 80%). That passes.", "SrTiO₃'s permittivity between ±1 MV/cm at room temperature, from a fit that is probably extrapolated, and which of two directions in rutile a field lowers more, in r²SCAN+rVV10, PBEsol and the LDA: 1 value is off by 39%, 54% and 17%, or with signs 39%, 54% and 17% (mark 30%); the sign is right in 1, 1 and 1 of 1 (mark 100%). That misses.", "Undoped oxides' soft modes at room temperature, in r²SCAN+rVV10, PBEsol and the LDA: 11 values are off by a mean 17%, 27% and 15%, or with signs −14%, −27% and −9% (mark 15%). That misses.", "Undoped oxides' lattice constants at room temperature, in r²SCAN+rVV10, PBEsol and the LDA: 12 values are off by a mean 0.2%, 0.3% and 1.2%, or with signs −0.2%, −0.3% and −1.2% (mark 0.5%). That passes.", "Undoped oxides' optical permittivity, which for the first method is PBEsol's on its structure, in r²SCAN+rVV10, PBEsol and the LDA: 7 values are off by a mean 15%, 16% and 15%, or with signs 15%, 16% and 15% (mark 10%). That misses.", "Undoped oxides' gaps, mostly optical ones, in HSE06, the dielectric-dependent hybrid, r²SCAN+rVV10, PBEsol and the LDA: 18 values are off by a mean 8%, 6%, 29%, 42% and 40%, or with signs −2.6%, 3.0%, −29%, −42% and −40% (mark 10%); 11 changes are off by 38%, 20%, 38%, 48% and 43% of their mean size (mark 50%); the sign is right in 10, 11, 10, 9 and 10 of 11 (mark 80%). That passes.", "Undoped SrTiO₃ is slightly ferroelectric here in r²SCAN+rVV10 and PBEsol, but not in the LDA, so a change that undoes this can raise its permittivity. The real crystal isn't polar even when cold, because of its ions' quantum motion, which is left out here.", "A ferroelectric cell's permittivity is that of one frozen domain. So a dopant or strain that makes it more polar can lower it here, and yet raise it at room temperature, by bringing the Curie point nearer. No such permittivity has a check against measurements.", "A finer k-mesh moved a soft mode's force constant by up to 0.1 eV/Å² in rutile, anatase and SrTiO₃, which is about 3% of a permittivity of 100, and 30% of one of 1,000. Equivalent axes can differ by as much. Four cases were repeated whole on finer meshes, which moved their gaps by under 1%.", "In the first 63 repeats in Quantum ESPRESSO, with other potentials, PBEsol's 1/ε differed by a median 3%. Soft crystals differed more: KTaO₃'s permittivity was about 330 here and 2,500 there, and BaO's 109 and 75.", "A doped cell is one arrangement, and not an average over them. So the arrangement, and the cell's shape, can decide the sign of a change, and of a trend with the share.", "The learned potential slightly favours polar forms. Of the first 135 cells that were searched again from another seed, two ended lower, by 1 and 4 meV per formula unit. "], "doubts": ["Some of these results are doubtful; see the notes after them."], "static_permittivity_along_a_b_c": {"r²SCAN+rVV10": [107, 48.7, 260], "PBEsol": [95.3, 61.2, 301], "LDA": [125, 58.8, 168]}, "principal_static_permittivities": {"r²SCAN+rVV10": [44.2, 109, 262], "PBEsol": [53.7, 101, 303], "LDA": [52.8, 127, 172]}, "optical_permittivity_along_a_b_c": {"PBEsol on the r²SCAN+rVV10 structure": [5.75, 5.47, 5.89], "PBEsol": [5.72, 5.55, 5.91], "LDA": [5.86, 5.69, 5.97]}, "along c (the most polarisable axis in PBEsol)": {"static_permittivity's_numerical_range": {"r²SCAN+rVV10": [225, 313], "PBEsol": [257, 370], "LDA": [154, 187]}, "permittivity_between_fields_of_±1_MV_per_cm": {"r²SCAN+rVV10": 155, "PBEsol": 170, "LDA": 136}, "polarisation_gained_in_each_field_uC_per_cm2": {"PBEsol": [16.32, 13.69], "LDA": [12.89, 11.05]}, "energy_stored_in_each_field_J_per_cm3": {"r²SCAN+rVV10": [6.13, 5.12], "PBEsol": [6.18, 5.59], "LDA": [5.8, 4.94]}}, "soft_mode_along_a_b_c_per_cm": {"r²SCAN+rVV10": [65, 65, 56], "PBEsol": [75, 51, 58], "LDA": [57, 57, 74]}, "its_share_of_the_ions'_permittivity": {"r²SCAN+rVV10": [0.3, 0.17, 0.54], "PBEsol": [0.14, 0.26, 0.51], "LDA": [0.33, 0.19, 0.3]}, "the_cell's_lowest_and_highest_optical_vibration_per_cm": {"PBEsol": [51, 873]}, "gap_eV": {"r²SCAN+rVV10": 2.32, "PBEsol": 1.93, "LDA": 1.89, "HSE06": 3.33, "dielectric-dependent hybrid": 3.43}, "dielectric-dependent_hybrid's_share_of_exact_exchange": 0.175, "space_group": {"r²SCAN+rVV10": "P1, with a polar distortion", "PBEsol": "P1, with a polar distortion", "LDA": "P1, with a polar distortion"}, "a_b_c_A": {"r²SCAN+rVV10": [3.905, 3.948, 3.867], "PBEsol": [3.913, 3.942, 3.87], "LDA": [3.869, 3.896, 3.837]}, "angles_deg": {"r²SCAN+rVV10": [89.9, 89.9, 89.9], "PBEsol": [89.9, 89.9, 89.9], "LDA": [89.9, 89.9, 90.0]}, "volume_per_formula_unit_A3": {"r²SCAN+rVV10": 59.62, "PBEsol": 59.69, "LDA": 57.83}, "mean_polar_shift_of_Ti_along_a_b_c_A": {"r²SCAN+rVV10": [0.083, 0.168, 0.004], "PBEsol": [0.096, 0.152, 0.0], "LDA": [0.071, 0.141, 0.0]}, "mean_angle_at_the_anions_that_join_octahedra_deg": {"r²SCAN+rVV10": 162.4, "PBEsol": 163.8, "LDA": 162.1}, "what_explains_them_in_r²SCAN+rVV10": {"by_element": {"Sr": {"mean_bond_A": 2.675, "shortest_bond_A": 2.487, "coordination": 10.3, "largest_shift_A": 0.24, "mean_PBEsol_born_charge_along_a_b_c_e": [2.49, 2.63, 2.42]}, "Na": {"mean_bond_A": 2.601, "shortest_bond_A": 2.392, "coordination": 8.4, "largest_shift_A": 0.44, "mean_PBEsol_born_charge_along_a_b_c_e": [1.13, 1.12, 1.13]}, "Ti": {"mean_bond_A": 1.934, "shortest_bond_A": 1.792, "coordination": 5.3, "largest_shift_A": 0.22, "mean_PBEsol_born_charge_along_a_b_c_e": [6.73, 6.1, 7.05]}, "Nb": {"mean_bond_A": 1.971, "shortest_bond_A": 1.873, "coordination": 5.8, "largest_shift_A": 0.17, "mean_PBEsol_born_charge_along_a_b_c_e": [7.96, 7.43, 8.21]}, "O": {"largest_shift_A": 0.48, "mean_PBEsol_born_charge_along_a_b_c_e": [-3.05, -2.88, -3.14]}}, "framework's_bonds": {"ideal": 48, "lost": 0, "new": 0}, "valence_edge": {"over_the_mean_potential_at_the_oxygen_cores_eV": 122.38, "elements'_shares": {"O": 0.98}}, "conduction_edge": {"over_the_mean_potential_at_the_oxygen_cores_eV": 124.7, "elements'_shares": {"Nb": 0.63, "Ti": 0.28, "O": 0.08}}}, "changes": {"from": "perovskite SrTiO₃, stress-free", "1000 over the mean static permittivity": {"r²SCAN+rVV10": 5.7, "PBEsol": 3.5, "LDA": 7.0, "methods_agree_on_the_sign": "yes"}, "the permittivity between fields of ±1 MV/cm along the most polarisable axis": {"r²SCAN+rVV10": -84.0, "PBEsol": -97.0, "LDA": -59.0, "methods_agree_on_the_sign": "yes"}, "the gap, in eV": {"r²SCAN+rVV10": -0.06, "PBEsol": -0.19, "LDA": -0.09, "HSE06": -0.16, "dielectric-dependent hybrid": 0.01, "methods_agree_on_the_sign": "too close to tell"}}, "r²SCAN+rVV10_structure": {"cell_A": [[7.811, 0.008, 0.006], [0.008, 7.895, 0.009], [0.006, 0.01, 7.735]], "fractional_positions": {"Sr": "0.0160 0.0182 0.0001; 0.0142 0.0132 0.4993; 0.0101 0.5016 0.0006; 0.4944 0.0090 0.5005", "Na": "0.0158 0.5101 0.4997; 0.4908 0.0485 0.9994; 0.4891 0.4849 0.9988; 0.4903 0.4920 0.5019", "Ti": "0.2634 0.2629 0.2501; 0.2496 0.2704 0.7449; 0.2614 0.7570 0.7501; 0.7589 0.2681 0.2566", "Nb": "0.2594 0.7477 0.2506; 0.7478 0.2652 0.7482; 0.7476 0.7548 0.2454; 0.7474 0.7566 0.7535", "O": "0.2438 0.2593 0.9997; 0.9945 0.2209 0.2489; 0.2696 0.9926 0.2386; 0.2522 0.2288 0.4999; 0.9987 0.2211 0.7496; 0.2680 0.9882 0.7608; 0.2758 0.7216 0.0001; 0.9966 0.7672 0.2130; 0.2195 0.4958 0.2633; 0.2125 0.7606 0.5007; 0.9938 0.7665 0.7878; 0.2207 0.4955 0.7367; 0.7552 0.2819 0.9996; 0.4993 0.2685 0.2529; 0.7215 0.9883 0.2109; 0.7465 0.2009 0.4995; 0.4992 0.2693 0.7460; 0.7228 0.9944 0.7888; 0.7164 0.6911 0.0003; 0.4998 0.7196 0.2975; 0.7815 0.4951 0.2881; 0.7772 0.7897 0.5002; 0.4984 0.7248 0.7087; 0.7804 0.4980 0.7084"}}, "notes_on_the_results": {"doubts": ["In r²SCAN+rVV10, PBEsol and the LDA the cell is polar, so its permittivity may be a frozen ferroelectric's, and far from that at room temperature."]}, "run_times": ["a search with the learned potential PET-MAD, 3 runs (20 to 40 atoms): 82 to 205 s each on 16 vCPUs (AMD EPYC, Intel Xeon).", "PBEsol relaxation in VASP, 4 runs (40 atoms): 508 to 664 s each on 32 vCPUs (AMD EPYC, Intel Xeon).", "PBEsol forces on displaced atoms in VASP, 13 runs (40 atoms): 1,332 to 2,124 s each on 32 vCPUs (AMD EPYC, Intel Xeon).", "r²SCAN+rVV10 relaxation in VASP, 3 runs (40 atoms): 1,355 to 1,774 s each on 32 vCPUs (AMD EPYC).", "PBEsol permittivity and Born charges by perturbation theory in VASP, 2 runs (40 atoms): 1,526 to 1,615 s each on 32 vCPUs (AMD EPYC, Intel Xeon).", "r²SCAN+rVV10 forces on displaced atoms in VASP, 13 runs (40 atoms): 698 to 1,602 s each on 32 vCPUs (AMD EPYC, Intel Xeon).", "r²SCAN+rVV10 forces on a crystal that slides across the grid in VASP, 11 runs (20 to 40 atoms): 368 to 2,851 s each on 16 vCPUs (AMD EPYC, Intel Xeon).", "r²SCAN+rVV10 relaxation under constant forces in VASP, 8 runs (40 atoms): 911 to 2,230 s each on 32 vCPUs (AMD EPYC, Intel Xeon).", "r²SCAN+rVV10 levels on a fine mesh in VASP (40 atoms): 895 s on 32 vCPUs (AMD EPYC).", "PBEsol relaxation under constant forces in VASP, 2 runs (40 atoms): 294 to 565 s each on 32 vCPUs (AMD EPYC).", "PBEsol levels on a fine mesh in VASP, 2 runs (40 atoms): 750 to 800 s each on 32 vCPUs (AMD EPYC).", "LDA relaxation in VASP (40 atoms): 708 s on 32 vCPUs (AMD EPYC).", "LDA forces on displaced atoms in VASP, 5 runs (40 atoms): 237 to 1,836 s each on 32 vCPUs (AMD EPYC, Intel Xeon).", "LDA permittivity and Born charges by perturbation theory in VASP (40 atoms): 1,575 s on 32 vCPUs (Intel Xeon).", "LDA relaxation under constant forces in VASP, 2 runs (40 atoms): 311 to 627 s each on 32 vCPUs (AMD EPYC).", "LDA levels on a fine mesh in VASP (40 atoms): 306 s on 32 vCPUs (Intel Xeon).", "HSE06 single point in VASP, 3 runs (20 to 40 atoms): 344 to 1,361 s each on 32 vCPUs (AMD EPYC).", "dielectric-dependent hybrid single point in VASP (40 atoms): 711 s on 32 vCPUs (Intel Xeon).", "PBEsol relaxation in VASP, 6 runs (20 atoms): 125 to 316 s each on 16 vCPUs (AMD EPYC).", "PBEsol forces on displaced atoms in VASP, 4 runs (20 atoms): 785 to 1,289 s each on 16 vCPUs (AMD EPYC).", "r²SCAN+rVV10 relaxation in VASP, 4 runs (20 atoms): 293 to 1,272 s each on 16 vCPUs (AMD EPYC).", "PBEsol permittivity and Born charges by perturbation theory in VASP, 2 runs (20 atoms): 672 to 1,308 s each on 16 vCPUs (AMD EPYC).", "r²SCAN+rVV10 forces on displaced atoms in VASP, 7 runs (20 atoms): 474 to 840 s each on 16 vCPUs (AMD EPYC).", "LDA relaxation in VASP, 2 runs (20 atoms): 279 to 856 s each on 16 vCPUs (AMD EPYC).", "LDA forces on displaced atoms in VASP, 3 runs (20 atoms): 135 to 485 s each on 16 vCPUs (AMD EPYC).", "PBEsol levels on a fine mesh in VASP, 2 runs (20 atoms): 176 to 190 s each on 16 vCPUs (AMD EPYC)."]}